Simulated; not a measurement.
{"formula": "Sr2Mn2SnO8", "space_group": "C2/m", "property": "altermagnetism and spin splitting", "method": {"name": "r²SCAN+U (U = 1.7 eV on Mn)", "program": "dft", "known_error": "Its classing of a given order agreed with a second analysis for all 137 antiferromagnets in our tests, so it is as sure as the calculated order and structure."}, "notes": ["The values leave out spin–orbit coupling.", "The remaining notes are on the crystal's structure and ground state.", "In our tests on oxides, the gap in r²SCAN with a U missed measured ones by 0.5 eV on average, and was about as often too wide as too narrow.", "r²SCAN+U can choose the wrong magnetic order, or give one to a crystal that really has none."], "structure": {"cell": {"a": 11.716, "b": 5.927, "c": 5.321, "beta": 109.77}, "sites": [["Sr", "4i", 0.2775, 0, 0.3213], ["Mn", "4g", 0, 0.2605, 0], ["Sn", "2c", 0, 0, 0.5], ["O", "4i", 0.0936, 0, 0.9122], ["O", "4i", 0.405, 0, 0.0445], ["O", "8j", 0.0973, 0.2323, 0.368]], "relaxed_in": "r²SCAN+U (U = 1.7 eV on Mn)", "starting_structure": "a calculated one from the Open Quantum Materials Database"}, "values": {"is_altermagnet": false, "largest_spin_moment_within_a_sphere_μB": 2.63}, "ground_state": {"method": "r²SCAN+U", "program": "dft", "energy_above_hull_meV_per_atom": 53, "magnetic_order": "antiferromagnetic"}, "notes_on_the_results": {"notes": ["In the calculated order, spins are parallel out to 3.09 Å, and opposed in all of the Mn–Mn pairs at 5.32 Å and in none at 5.86 Å. The real crystal's pattern can be another.", "It isn't an altermagnet, since a translation takes one spin's atoms to the other's, which makes the two spins' bands the same at every k-point. None of the orders that were searched is one."]}}